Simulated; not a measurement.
{"formula": "BiRu2O6", "space_group": "P-31m", "property": "refractive index and optical absorption", "method": {"name": "r²SCAN by independent particles, moved to HSE06's gap, without excitons, local fields, phonons or spin–orbit coupling", "program": "dft", "known_error": "We have no test on magnets, and in our tests on 54 other crystals with direct gaps over 1.2 eV, it missed the refractive index measured below the gap by 3% on average."}, "notes": ["Spin–orbit coupling, which is left out, may change the gap and this spectrum.", "The onsets share the error of HSE06's gap. In our one test on a magnet of a 4d or 5d metal HSE06's gap was about 2 eV wider than the measured one, and in 44 magnetic insulators of 3d metals it missed by 0.7 eV on average.", "The remaining notes are on the crystal's structure and ground state.", "The ground state's two gaps alone don't show whether spin–orbit coupling has inverted the bands.", "The magnetic orders were compared without spin–orbit coupling, which is strong on Ru, and can change which is lowest.", "r²SCAN can choose the wrong magnetic order, or give one to a crystal that really has none."], "caution": "Some of these results are doubtful; see the notes after them.", "values": {"refractive_index_at_long_wavelengths": 4.52, "electronic_permittivity": 20.4, "refractive_index_at_589_nm": 2.19, "refractive_index_at_589_nm_by_polarisation": {"across c": 2.37, "along c": 1.92}, "birefringence_at_long_wavelengths": 1.646, "birefringence_at_589_nm": 0.449, "abbe_number": null, "onset_of_direct_absorption_at_1_per_μm_eV": 0.69, "onset_above_band_gap_eV": 0.05, "onset_of_direct_absorption_at_10_per_μm_eV": 0.76, "direct_absorption_at_589_nm_per_μm": 33, "efficiency_of_an_ideal_solar_cell_0.5_μm_thick_by_direct_absorption_percent": 20.4}, "structure": {"cell": {"a": 5.198, "c": 4.924}, "sites": [["Bi", "1a", 0, 0, 0], ["Ru", "2d", "1/3", "2/3", 0.5], ["O", "6k", 0.3643, 0, 0.2838]], "relaxed_in": "r²SCAN", "starting_structure": "a calculated one from the Alexandria database"}, "ground_state": {"method": "r²SCAN", "program": "dft", "energy_above_hull_meV_per_atom": 28, "magnetic_order": "antiferromagnetic"}, "notes_on_the_results": {"notes": ["Every transition is moved up by 0.41 eV, which makes the least direct gap 0.69 eV, as in HSE06. The band gap in HSE06 is 0.63 eV, and without phonons nothing is absorbed between the two.", "The transition across r²SCAN's least direct gap is weak: its Kane energy 2|p|²/m is 0.20 eV, as a mean over polarisations (0.29 across c and 0.00 along c). That is summed over the 2 transitions within about 0.03 eV of the lowest. The first transition at that point whose mean Kane energy is 1 eV or more lies 2.59 eV higher. But absorption is strong just above that gap, so the transition across the least direct gap doesn't describe the edge.", "Some polarisation reaches 1 per μm at 0.69 eV, and at 0.80 eV all of them do, a spread of 0.11 eV. By axis, it is first reached at 0.69 eV across c and 0.80 eV along c.", "Up to 8 eV, the mean ε₂, smoothed, has peaks of 48 at 0.9 eV, 8.7 at 1.7 eV, 6.6 at 4.1 eV and 9.5 at 6.3 eV.", "Light of 589 nm lies above the direct gap, so the index there is the real part of a complex one, which we haven't tested and which can change fast with the wavelength. The mean index doesn't rise from 656 nm to 486, where it is 2.39 and 2.27, so it has no Abbe number.", "Sunlight (AM1.5G) offers 61.2 mA/cm² above the band gap of 0.63 eV, of which a film 500 nm thick on a mirror, with no reflection at its front, absorbs 60.9 by direct transitions. With only the radiative loss of a perfect absorber with that gap, a film's efficiency would be 20.4%. That is as uncertain as the absorption near the edge.", "The shift exceeds the gap that it corrects, so the strength of the absorption near the edge is uncertain. Where that absorption is strong, the index is uncertain too, even at long wavelengths. In a magnet one shift for all transitions is crude, and those within an ion's own shell, which colour many such crystals, are missing. With Bi, spin–orbit coupling could lower the edge by as much as 1.2 eV. If p, d or f levels of Bi form a band edge, spin–orbit coupling mixes them, which can brighten a weak or forbidden transition, though not one that parity forbids, and can shrink the spread between polarisations.", "HSE06 can hold up moments and open a false gap in a compound of a 4d or 5d metal that is really a metal, as many ruthenates and molybdates are.", "The remaining notes are on the crystal's structure and ground state.", "Without a U, the gap in r²SCAN of a compound with moments on an open d shell can be several times too narrow."]}, "run_times": {"this_property": ["HSE06 single point with band energies (18 atoms, 48 k-points, bands at 7 k-points, spin-polarised): 60 s on 16 vCPUs (AMD EPYC).", "PBEsol+U single point, 3 runs (18 atoms, 12 k-points, spin-polarised): 9 to 27 s each on 4 vCPUs (AMD EPYC), summing to 52 s.", "PBEsol+U search for the lowest filling of the orbitals (18 atoms, 12 k-points, spin-polarised, light settings): 3.7 min on 4 vCPUs (AMD EPYC).", "PBEsol+U single point, 4 runs (18 atoms, 12 k-points, spin-polarised): 7 to 12 s each on 4 vCPUs (AMD EPYC), summing to 37 s.", "HSE06 single point with band energies, 3 runs (18 atoms, 48 k-points, spin-polarised): from 4.1 min (bands at 7 k-points) to 8.5 min (bands at 21 k-points) on 16 vCPUs (AMD EPYC), summing to 20 min.", "r²SCAN single point with independent-particle optics, 2 runs (18 atoms, 500 k-points, spin-polarised): 36 s (1 k-point for the optics, 41 empty bands) and 8.9 min (72 empty bands) on 16 vCPUs (AMD EPYC).", "Together these used 8.5 vCPU-hours."]}}